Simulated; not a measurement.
{"formula": "ZnSnO3", "space_group": "R-3", "property": "point defect", "of": {"defect": "Zn vacancy"}, "method": {"name": "HSE06 supercell at one k-point, with the atoms held where r²SCAN left them after a search in PBEsol, and corrected for its size", "program": "VASP 6.6.1, with our DFT code for the band gap and the permittivities, and pydefect 0.10.1 for the correction", "known_error": "This sort of defect wasn't checked systematically, but donors' levels deeper than 0.1 eV were 0.3 eV from measured ones on average, and anion vacancies' 0.5 eV; it binds localised holes less deeply than our study in r²SCAN, by up to 2 eV in the widest gaps."}, "notes": ["Charges from +4 to −2 were calculated, in a supercell of 80 atoms whose images lie 10.6 Å apart. There, at one mean-value k-point, away from Γ, VASP relaxed 37 defect structures with PBEsol, and then, with r²SCAN, the best at each charge that the defect held. A relaxation stops, often at its first step in the second functional, once it is predicted to gain under 4 meV more in the first or 8 meV in the second, and that gain is counted. One that runs out of steps may have up to 50 meV left. The size correction (after Kumagai and Oba) uses a static permittivity of 11.8 to 17.7 by axis.", "VASP then ran HSE06 on six of the defect's structures and on the perfect cell, with the atoms held. Those are the states that were stable in r²SCAN or might become so, and the hybrid hasn't tested any other charge. The valence-band top is the perfect cell's highest level, moved by r²SCAN's step from its k-point to the true top, and the gap of 3.4 eV is HSE06's by our DFT code. These values leave out spin–orbit coupling, which hardly changes the ground state's gap.", "At a charge of 0 or above, the vacancy's holes can bond the anions around it in many ways. So further starting structures brought those anions together, or moved one towards the empty site. The most promising new structures, if any, were also relaxed in r²SCAN, and count where it finds them clearly lower. A still lower one isn't ruled out.", "Each charge's spin was chosen at a k-point that splits degenerate levels, and in PBEsol unless another came close there, so a higher one may be the true one. Only the nearest neighbours are listed, so longer bonds may be left out.", "The remaining notes are on the crystal's structure and ground state.", "A real form can lie above another if it is made at high pressure or temperature. DFT can also misrank two forms, as r²SCAN puts rutile above anatase, and hcp Co above bcc.", "The gap of an oxide of Zn, Cd, In or tetravalent Sn in r²SCAN is often half the real one."], "caution": "Some of these results are doubtful; see the notes after them.", "structure": {"cell": {"a": 5.3, "c": 14.058}, "sites": [["Zn", "6c", 0, 0, 0.1351], ["Sn", "6c", 0, 0, 0.3503], ["O", "18f", 0.0074, 0.3061, 0.2519]], "relaxed_in": "r²SCAN", "starting_structure": "a calculated one from the Materials Project"}, "values": {"host_band_gap_eV": 3.35, "stable_charges": null, "transition_levels": [{"charges": "+4/+3", "above_valence_band_eV": 0.32, "below_conduction_band_eV": 3.03}, {"charges": "+3/+2", "above_valence_band_eV": null, "below_conduction_band_eV": null}, {"charges": "+2/0", "above_valence_band_eV": null, "below_conduction_band_eV": null}, {"charges": "0/-2", "above_valence_band_eV": 1.25, "below_conduction_band_eV": 2.1}]}, "ground_state": {"method": "r²SCAN", "program": "our DFT code", "energy_above_hull_meV_per_atom": 55, "magnetic_order": "none"}, "notes_on_the_results": {"notes": ["A hybrid can put a charge's structures and spins in another order than r²SCAN does, and tends to favour bonds between anions. So any other one that r²SCAN had relaxed was to be repeated too, if by r²SCAN's differences of energy it would come within 0.2 eV of being stable in HSE06, within 0.5 eV at a charge that HSE06 hadn't yet run, or within 0.8 eV where it has more such bonds than r²SCAN's choice. That added one run, at a charge of +2, but that changes none of the stable states. One further state at a charge of +1 was left out, since r²SCAN holds its carriers only loosely. It may be stable all the same.", "As the Fermi level rises through the gap, the defect's charge seems to go from +4 to +3, then +2, then 0, then −2. (+4/+3) lies 0.32 eV above the valence-band top and 3.03 eV below the conduction-band bottom. (+2/0) isn't settled: at a charge of +1, a further electron may well be held like the one before it, but this method can't show by how much. Whatever that state's energy, the charges +2 and 0 cross 1.13 eV above the valence-band top and 2.22 eV below the conduction-band bottom. The charge of 0 may not be stable at all, since the state at a charge of +1 may lie lower. (0/−2) lies 1.25 eV above the valence-band top and 2.10 eV below the conduction-band bottom. It takes more than one electron at once, but there the charge −1 lies 0.01 eV higher, so near that a negative U isn't shown.", "At a charge of −2, its 6 nearest O (at first 2.03 to 2.29 Å away) move about 0.1 Å outwards. At a charge of 0, its 6 nearest O (at first 2.03 to 2.29 Å away) move by up to 0.2 Å outwards and 0.3 Å inwards, and two O have formed a bond of 1.51 Å. At a charge of +2, with two unpaired electrons and 95% of the atoms' spin on two O, one O atom nearby moves 1.3 Å towards the site, and then has 1 O at 1.23 Å, while one other O atom moves 1.0 Å towards the site. At a charge of +3, with one unpaired electron and 80% of the atoms' spin on two O, one O atom nearby moves 2.1 Å, into the empty site, and then has 2 O at 1.33 to 1.42 Å. At a charge of +4, one O atom nearby moves 2.2 Å, into the empty site, and then has 2 O at 1.36 to 1.47 Å, while one other O atom moves 1.4 Å, and 4 atoms have between them formed 3 O–O bonds of 1.36 to 1.51 Å.", "At a charge of +2, HSE06 leaves a force of 2.2 eV/Å, net of any in the perfect cell, on an atom, so that state might gain up to some tenths of an eV by relaxing. With self-interaction taken out, the study in r²SCAN traps a hole 1.42 eV from the valence-band top, at a charge of −1. Methods can differ by half an eV or more on such a carrier, even on one structure.", "The study in r²SCAN has these doubts, which the hybrid hasn't tested. With the Fermi level at the valence-band top, Sn on Zn's site and a distant vacancy of Sn together cost 3.0 eV less, so there this vacancy may turn into such a pair.", "In the study in r²SCAN, the last hole at a charge of +4 is bound hardly more deeply, if at all, than one that traps itself in the perfect crystal, which gains 0.32 eV with its self-interaction avoided. So it may belong or pass to the host, and that charge may not be stable. HSE06 often makes so wide a gap too narrow, by a few tenths of an eV or, in the widest, by over 2 eV, so levels may lie further from one edge or both than is given, and one just inside the true gap may be missed.", "Separate calculations, on this crystal or similar ones, suggest that, at a charge of +4, +3, +2 or +1, the vacancy may have a lower structure than this search found. So the values that this is estimated to change most aren't given, and others may be off by some tenths of an eV. The other values and notes are for the structures that were found, which may persist behind a barrier that wasn't calculated.", "The remaining notes are on the crystal's structure and ground state.", "Another structure of this formula, one from the Materials Project in space group R3c, lies 23 meV per atom below the crystal."]}, "run_times": {"this_property": ["Our DFT code, r²SCAN single point (10 atoms, 98 k-points): 5 s on 4 vCPUs (AMD EPYC).", "Our DFT code, HSE06 single point with band energies (10 atoms, 98 k-points, bands at 1 k-point): 27 s on 16 vCPUs (AMD EPYC).", "Our DFT code, r²SCAN single point with band energies (10 atoms, 196 k-points, bands at 4 k-points): 8 s on 4 vCPUs (AMD EPYC).", "Our DFT code, r²SCAN DFPT Γ-point phonons, permittivity and Born charges with their ground state (10 atoms, 5×5×5 k-mesh, further k-points of its own for the field's response): 19 s on 16 vCPUs (AMD EPYC).", "pydefect, finite-size charge corrections, 49 runs: 2 to 4 s each on 4 vCPUs, summing to 1.8 min.", "Its runs, timed or not, include those on the perfect crystal, and the semilocal search for the defect's structures."]}}